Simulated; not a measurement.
{"formula": "LaCr4Se8", "space_group": "R-3m", "property": "magnetic ground state among collinear orders", "method": {"name": "r²SCAN", "program": "dft", "known_error": "On metals of V to Ni other than oxides and halides in our tests, it told rightly whether a magnet has a net moment or is an antiferromagnet in 82 of 96, made strong magnets' net moments 14% too large on average, and gave moments to 13 of 22 that have no magnetic order. Its competing phases and elements may have used one too. Put on one zero, their energies agreed within 0.13 meV per atom in nine of ten, but about one magnetic run in fifty ended in another state."}, "notes": ["The moments are spins alone, and a site's is that within a sphere whose radius is about 0.4 of its atom's shortest bond.", "A label such as Cr1 counts that element's sites, in the structure's order.", "The polarisation is averaged over about 0.1 eV.", "Moments that are too large can reverse the polarisation's sign, as they do in iron.", "In our tests r²SCAN made most magnetic metals' net moments too large, a few by over half. A weak moment can be several times too large, and even a large one may not be real.", "Without a U, r²SCAN can turn an insulating sulfide or selenide with moments into a metal, as r²SCAN did GaV₄S₈ in our tests, though most such metals had no gap in HSE06 either."], "caution": "Some of these results are doubtful; see the notes after them.", "values": {"magnetic_order": "ferromagnetic", "kind_of_order_is_decided_in_this_method": false, "net_moment_μB_per_formula_unit": 11.02, "magnetisation_T": 0.4, "site_moments_μB": {"Cr1": 2.85, "Cr2": 2.91, "Se1": -0.23, "Se2": -0.13}, "spin_polarisation_at_fermi_level_percent": 86, "list_of_orders": [{"order": "parallel spins", "energy_meV_per_magnetic_atom": 0}, {"order": "spins opposed in none of the Cr1–Cr2 pairs at 3.65 Å and all at 7.23 Å", "energy_meV_per_magnetic_atom": 0.7}, {"order": "spins opposed in 1/3 of the Cr1–Cr2 pairs at 3.65 Å and 1/3 at 7.23 Å", "energy_meV_per_magnetic_atom": 26}, {"order": "spins opposed in 1/3 of the Cr1–Cr2 pairs at 3.65 Å and 1/6 at 7.23 Å", "energy_meV_per_magnetic_atom": 26}, {"order": "spins opposed in all of the Cr1–Cr2 pairs at 3.65 Å and none at 7.23 Å", "energy_meV_per_magnetic_atom": 36}]}, "structure": {"cell": {"a": 7.294, "c": 20.762}, "sites": [["La", "3a", 0, 0, 0], ["Cr", "3b", 0, 0, 0.5], ["Cr", "9d", 0.5, 0, 0.5], ["Se", "6c", 0, 0, 0.2353], ["Se", "18h", 0.1635, 0.8365, 0.5681]], "relaxed_in": "r²SCAN", "starting_structure": "a calculated one from the Alexandria database"}, "ground_state": {"method": "r²SCAN", "program": "dft", "energy_above_hull_meV_per_atom": 48}, "notes_on_the_results": {"notes": ["By their coarse meshes of k-points, the list's energies can be several meV off.", "The magnetic order is undecided, since the lowest states are too close to rank with confidence. One of them has opposed spins and no net moment, and the values are for another.", "This is the lowest state found from 11 collinear starts. The list's distances and energies, per Cr, are from rougher runs with fewer k-points, on the structure relaxed from parallel spins. With the full k-points, and relaxed only where that promised a gain, the best other state lies 1.0 meV per Cr higher. The list leaves out further states, from +37 up.", "The ground state's Fermi level lies about 0.3 eV below a gap of about 0.8 eV, with 1 hole between them for every 13 atoms. The minority spin has a gap of 1.23 eV, with the Fermi level within 0.05 eV of its lower edge."]}}